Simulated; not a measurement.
{"formula": "CaBi3O7", "space_group": "Pnma", "property": "band gap", "method": {"name": "HSE06, without phonons or spin–orbit coupling, but for the values that name the coupling", "program": "dft", "known_error": "In our tests HSE06 closed several narrow gaps, of up to 0.3 eV, and an optical one of 0.75 eV. A zero can also be false where the real crystal has a lower symmetry."}, "notes": ["The calculation keeps the crystal's symmetry, so it could miss a gap that needs orbitals or charges to order, or atoms to pair."], "caution": "The crystal's structure or ground state is in some doubt; see the notes after the results.", "structure": {"cell": {"a": 10.975, "b": 10.996, "c": 5.638}, "sites": [["Ca", "4c", 0.1526, 0.25, 0.2], ["Bi", "4c", 0.36, 0.25, 0.7037], ["Bi", "8d", 0.1288, 0.0125, 0.6631], ["O", "4c", 0.0429, 0.25, 0.8201], ["O", "8d", 0.0431, 0.0832, 0.3418], ["O", "8d", 0.2107, 0.6244, 0.9642], ["O", "8d", 0.2138, 0.6281, 0.4552]], "relaxed_in": "r²SCAN", "starting_structure": "a calculated one from the Alexandria database"}, "values": {"band_gap_eV": 0.0, "band_gap_with_spin_orbit_eV": 0.0}, "ground_state": {"method": "r²SCAN", "program": "dft", "energy_above_hull_meV_per_atom": 112, "band_gap_eV": 0.0, "band_gap_with_spin_orbit_eV": 0.0, "magnetic_order": "none"}, "notes_on_the_results": {"notes": ["When HSE06 is made self-consistent with spin–orbit coupling, there is still no gap.", "The remaining notes are on the crystal's structure and ground state.", "The ground state's Fermi level lies about 0.4 eV below a gap of about 0.4 eV, with 4 holes between them for every 44 atoms.", "By the formula's charges, its Bi has a partly filled s shell, so in the real crystal those ions may split into two valences and open a gap. In our tests BaBiO₃, SrBiO₃ and BiO₂ were metals with one Bi site, but had gaps in lower forms with two."]}, "run_times": {"this_property": ["HSE06 single point with band energies (44 atoms, 16 k-points, bands at 5 k-points): 12 min on 32 vCPUs (Intel Xeon).", "r²SCAN+SOC single point with band energies (44 atoms, 54 k-points, with a search for the band edges over many further k-points): 2.5 min on 16 vCPUs (AMD EPYC).", "HSE06+SOC single point with band energies (44 atoms, 16 k-points, bands at 1 k-point): 5.9 min on 16 vCPUs (AMD EPYC).", "Together these used 8.9 vCPU-hours."]}}